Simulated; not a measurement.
{"formula": "CuInS2", "space_group": "P-4m2", "property": "point defect", "of": {"defect": "In on Cu's site"}, "method": {"name": "DD-RSH-CAM supercell at one k-point, with the atoms relaxed from where r²SCAN left them after a search in PBEsol, and corrected for its size, with r²SCAN's changes of energy in a larger supercell of 96 atoms", "program": "VASP 6.6.1, with our DFT code for the band gap and the permittivities, and pydefect 0.10.1 for the correction", "known_error": "This sort of defect wasn't checked systematically, but donors' levels deeper than 0.1 eV were 0.4 eV from measured ones on average, and anion vacancies' 0.2 eV; those tests had no larger supercell and no relaxation in the hybrid."}, "notes": ["Only the nearest neighbours are listed, so longer bonds may be left out.", "A shallow level's depth isn't the hybrid's own, since the model takes its mass and permittivity from the study in r²SCAN.", "The remaining notes are on the crystal's structure and ground state.", "r²SCAN puts Cu's and Ag's filled d levels too high, so such a compound's gap is typically 0.6 to 1.1 eV too narrow, and can close."], "caution": "Some of these results are doubtful; see the notes after them.", "structure": {"cell": {"a": 3.932, "c": 5.49}, "sites": [["Cu", "1a", 0, 0, 0], ["In", "1c", 0.5, 0.5, 0.5], ["S", "2g", 0, 0.5, 0.2222]], "relaxed_in": "r²SCAN", "starting_structure": "a calculated one from the Open Quantum Materials Database"}, "values": {"host_band_gap_eV": 1.68, "stable_charges": [2, 1, 0], "further_charges_may_be_stable": true, "transition_levels": [{"charges": "+2/+1", "above_valence_band_eV": 1.64, "below_conduction_band_eV": 0.04, "kind": "shallow donor"}, {"charges": "+1/0", "above_valence_band_eV": 1.67, "below_conduction_band_eV": 0.01, "kind": "shallow donor"}]}, "ground_state": {"method": "r²SCAN", "program": "our DFT code", "energy_above_hull_meV_per_atom": 0, "magnetic_order": "none"}, "notes_on_the_results": {"notes": ["Charges from +2 to 0 were calculated, in a supercell of 48 atoms whose images lie 10.4 Å apart. There, at one mean-value k-point, away from Γ, VASP relaxed twelve defect structures with PBEsol, and then, with r²SCAN, the best at each charge that the defect held. A relaxation stops, often at its first step in the second functional, once it is predicted to gain under 4 meV more in the first or 8 meV in the second, and that gain is counted. One that runs out of steps may have up to 50 meV left. The size correction (after Kumagai and Oba) uses a static permittivity of 11.7 to 12.3 by axis. Across a direct gap of only 0.32 eV that permittivity may be too large, and so the correction too small.", "VASP then relaxed the perfect cell and three of the defect's structures in DD-RSH-CAM, on the same lattice. The perfect cell's atoms moved by up to 0.08 Å, which gained 0.32 eV, and the defect's structures were given the same moves beforehand. The valence-band top is the perfect cell's highest level, moved by r²SCAN's step from its k-point to the true top. The gap of 1.68 eV is DD-RSH-CAM's by our DFT code on r²SCAN's structure, plus the 0.11 eV by which relaxing widened it at the cell's k-point. DD-RSH-CAM's share of exact exchange falls from 100% at short range to 11% at long range, which is the inverse of the crystal's electronic permittivity, and is half way between at 0.4 Å. In our tests DD-RSH-CAM gives Cu₂O its measured gap, but makes those of CuCl, CuBr and CuI 0.5 to 0.8 eV too wide.", "With r²SCAN, VASP also relaxed the states that are stable or nearly so in a larger supercell, of 96 atoms whose images lie 13.5 Å apart, and corrected them likewise. That changed their energies by +0.02 eV at +2. DD-RSH-CAM wasn't run in that cell, and its energies at those charges are given the same changes.", "As the Fermi level rises through the gap, the defect's charge goes from +2 to +1, then 0. (+2/+1) is shallow: no deeper state of its electron was found, and a hydrogen-like model with a calculated band mass of 0.12 free-electron masses binds it by roughly 0.045 eV. (+1/0) is shallow: no deeper state of its electron was found, and a hydrogen-like model with a calculated band mass of 0.12 free-electron masses binds it by roughly 0.011 eV. No negative state was found to be stable in the gap.", "Counting from the valence-band top, the study from r²SCAN's energies, in HSE06's gap of 1.1 eV, has (+2/+1) shallow, about 0.045 eV from the conduction-band bottom by a hydrogen-like model; (+1/0) shallow, about 0.011 eV from the conduction-band bottom by a hydrogen-like model.", "At a charge of +2, it has 4 S at 2.46 Å, where Cu had 4 S at 2.34 Å.", "At a charge of 0 it can rearrange, but the best such structure that was found misses being stable by 0.29 eV where it comes nearest: it has 4 S at 2.64 to 2.88 Å and 2 In at 3.20 to 3.22 Å, where Cu had 4 S at 2.34 Å, and lies 0.8 Å off the site.", "The defect's own relaxation in DD-RSH-CAM gained 0.08 eV at +2, 0.04 eV at +1 and 0.12 eV at 0.", "No run was made at a negative charge, since the search stops where PBEsol shows no level of the defect's own for more electrons, so such a state isn't ruled out.", "Another form of this crystal is 1 meV per atom lower, so this one may be unstable to a distortion that this supercell can't hold."]}, "run_times": {"this_property": ["Our DFT code, r²SCAN DFPT permittivity and Born charges with their ground state (4 atoms, 490 k-points, 5,415-point k-mesh for the density and further k-points of its own for the field's response): 59 s on 4 vCPUs (AMD EPYC).", "Our DFT code, RPA@r²SCAN dielectric matrix at one q-point with its ground state (4 atoms, 4 k-points, 762 empty bands, 150 eV screening cutoff): 6 s on 4 vCPUs (AMD EPYC).", "Our DFT code, DD-RSH-CAM single point (4 atoms, 245 k-points): 38 s on 16 vCPUs (AMD EPYC).", "Our DFT code, DD-RSH-CAM's screened stand-in single point with band energies (4 atoms, 245 k-points, bands at 4 k-points): 56 s on 16 vCPUs (AMD EPYC).", "Our DFT code, r²SCAN single point (4 atoms, 96 k-points): 11 s on 4 vCPUs (AMD EPYC 7R43).", "Our DFT code, HSE06 single point with band energies (4 atoms, 245 k-points, bands at 4 k-points): 37 s on 16 vCPUs (AMD EPYC).", "Our DFT code, r²SCAN single point with band energies (4 atoms, 216 k-points, bands at 4 k-points): 7 s on 4 vCPUs (AMD EPYC).", "Our DFT code, r²SCAN DFPT Γ-point phonons, permittivity and Born charges with their ground state (4 atoms, 490 k-points, 5,415-point k-mesh for the density and further k-points of its own for the field's response): 2.0 min on 4 vCPUs (Intel Xeon Platinum 8488C).", "pydefect, finite-size charge corrections, 15 runs: 2 to 3 s each on 4 vCPUs, summing to 35 s.", "Its runs, timed or not, include those on the perfect crystal, and the semilocal search for the defect's structures."]}}